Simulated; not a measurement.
{"formula": "Cu0.254Ag0.746", "space_group": "Fm-3m", "property": "random alloy", "of": {"alloy": "Cu1-xAgx", "x": 0.746}, "method": {"name": "r²SCAN on a special quasirandom cell of 63 atoms, at 0 K and without the entropy of mixing", "program": "The DFT code, and icet 4.0 for the arrangement", "known_error": "In our tests on six alloys of two metals, the mixing energy missed the measured or fitted one by 17 meV per atom on average, and by 48 in Cu–Au."}, "notes": ["Neither end member was found to have moments, and the cell was calculated without spin.", "The distances are means over each shared site's 12 nearest atoms.", "The formation energy is relative to fcc Ag and fcc Cu.", "Our list of phases has no other structure of this formula, so none was compared."], "values": {"mixing_energy_meV_per_atom": 82.4, "interaction_parameter_eV_per_shared_site": 0.435, "formation_energy_eV_per_atom": 0.082, "density_g_per_cm3": 10.1, "volume_Å3_per_atom": 15.89, "volume_above_vegards_law_percent": 1.5, "mean_nearest_neighbour_distances_Å": {"Cu–Cu": 2.73, "Cu–Ag": 2.8, "Ag–Ag": 2.85}}, "structure": {"cell": {"a": 3.991}, "sites": [[{"Cu": 0.254, "Ag": 0.746}, "4a", 0, 0, 0]], "relaxed_in": "r²SCAN", "starting_structure": "one between the relaxed Cu and Ag, both begun in the structure of Cu, which is a measured one from the Crystallography Open Database"}, "ground_state": {"method": "r²SCAN", "program": "dft", "energy_above_hull_meV_per_atom": 84}, "notes_on_the_results": {"notes": ["The mixing energy takes the end members on their usual meshes, and would be 84.3 meV per atom with them on the cell's own k-points. In our tests on small cells of metals, the k-points left errors of up to 4 meV per atom in the mixing energy.", "The structure is the supercell's average, in Cu's symmetry, and the atoms lie up to 0.21 Å from its sites. A learned potential took the relaxation's first steps, and DFT finished it."]}, "run_times": {"this_property": ["r²SCAN single point, 8 runs (1 atom): from 1 s (9×9×9 k-mesh, spin-polarised) to 21 s (7,560 k-points) on 4 vCPUs, summing to 51 s.", "r²SCAN single point (63 atoms, 120 k-points): 60 min on 16 vCPUs (AMD EPYC).", "r²SCAN relaxation, 4 runs (1 atom): from 4 s (20×20×20 k-mesh, 4 steps) to 13 s (23×23×23 k-mesh, 4 steps) on 4 vCPUs, summing to 29 s.", "r²SCAN relaxation (63 atoms, 48 k-points, 5 steps): 51 min on 16 vCPUs (Intel Xeon).", "r²SCAN single point with band energies, 2 runs (1 atom): 2 s (16×16×16 k-mesh, bands at 515 k-points) and 3 s (14×14×14 k-mesh, bands at 376 k-points) on 4 vCPUs.", "The learned potential PET-MAD, first guess at the structure, which DFT may not use (1 atom): 13 s on 4 vCPUs (AMD EPYC).", "The learned potential PET-MAD, relaxations of the shaken end members, with the choice of their supercell (63 atoms): 47 s on 4 vCPUs (AMD EPYC).", "icet and the learned potential PET-MAD, search for a special quasirandom structure, and its relaxation to start DFT from (63 atoms): 60 s on 4 vCPUs (AMD EPYC).", "Together these used 30 vCPU-hours.", "Its runs, timed or not, include those on its pure end members."]}}